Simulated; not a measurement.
{"formula": "SrIrIn6", "space_group": "Pmma", "property": "surface energy and work function", "of": {"face": "(1 0 0)", "terminations": ["half a plane of In, with In at 0.52 Å beneath it as cut", "half a plane of In, with In at 0.52 Å beneath it as cut"]}, "method": {"name": "r²SCAN on a slab", "program": "dft", "known_error": "In our r²SCAN tests, work functions were 0.2 eV too low on average and up to 0.7 (37 faces of 16 crystals), and five elements' mean surface energies within 21% of measurement; compounds' are untested."}, "notes": ["The surface stress is rough: in our test on one face of a metal, it went from 0.8 to 1.9 N/m with the mesh and the thickness.", "The cut leaves half of one plane on each side, and a face that ends in a whole plane can have very different values.", "The cut breaks 19.4 In–In (3.02 to 3.26 Å), 15.1 Sr–In (3.53 to 3.78 Å) and 2.2 Ir–In (2.62 Å) bonds per nm², for the two new faces together.", "The slab's two sides end in the same planes, but their atoms may lie differently, so its energy and stress are their means, and any pair of numbers has one for each.", "The slab is bare and stoichiometric. A learned potential (PET-OMat) chose its cut and starting positions, from which r²SCAN relaxed it, with its middle held. A reconstruction may have been missed, and no other thickness was tried.", "The values leave out spin–orbit coupling."], "structure": {"cell": {"a": 8.554, "b": 4.376, "c": 10.613}, "sites": [["Sr", "2e", 0.25, 0, 0.2937], ["Ir", "2e", 0.25, 0, 0.8579], ["In", "2a", 0, 0, 0], ["In", "2d", 0, 0.5, 0.5], ["In", "2e", 0.25, 0, 0.6021], ["In", "2f", 0.25, 0.5, 0.0428], ["In", "4j", 0.0612, 0.5, 0.7802]], "relaxed_in": "r²SCAN", "starting_structure": "a calculated one from the Open Quantum Materials Database", "slab": {"atoms": 32, "thickness_A": 17.1, "surface_cell": {"a": 4.38, "b": 10.61, "gamma": 90.0}}}, "values": {"mean_surface_energy_J_per_m2": 0.8, "work_function_eV": [4.27, 4.0], "mean_tensile_surface_stress_averaged_over_directions_N_per_m": 0.4, "outer_atoms_move_out_from_slab_middle_A": [{"In": 0.4}, {"In": -0.64}]}, "ground_state": {"method": "r²SCAN", "program": "dft", "energy_above_hull_meV_per_atom": 0, "magnetic_order": "none"}, "notes_on_the_results": {"notes": ["Another cut of this face gives 0.8 J/m², as the mean of its two sides.", "Another cut of this face gives 0.77 J/m²."]}, "run_times": {"this_property": ["The learned potential PET-OMat, first guess at the structure, which DFT may not use (16 atoms): 16 s on 4 vCPUs (AMD EPYC).", "The learned potential PET-OMat, screening and relaxations of candidate slabs, 3 runs (at most 112 atoms): from 48 s (1 face) to 6.3 min (13 faces) on 16 vCPUs (AMD EPYC), summing to 7.9 min.", "r²SCAN relaxation in a fixed cell, 8 runs (cell with vacuum): from 29 s (16 atoms, 45 k-points, 5 steps) to 3.8 min (64 atoms, 20 k-points, 7 steps) on 16 vCPUs (AMD EPYC), summing to 13 min.", "r²SCAN single point, 12 runs: from 17 s (16 atoms, 637 k-points) to 3.1 min (64 atoms, 42 k-points, cell with vacuum) on 16 vCPUs (AMD EPYC), summing to 12 min.", "Together these used 8.8 vCPU-hours.", "These runs were for 8 cuts of its faces together."]}}